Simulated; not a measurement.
{"material": "TiGe₂ on 4H-SiC(000-1)", "family": "contacts to silicon carbide", "design": {"semiconductor": "4H-SiC", "face": "(000-1)", "contact": "TiGe2"}, "name": "TiGe₂ on 4H-SiC(000-1)", "semiconductor": "4H-SiC", "semiconductor_face": "(000-1)", "contact": "TiGe2", "contact_structure": "C54", "contact_space_group": "Fddd", "spin": "none, so any magnetic order is left out", "terminating_element": null, "segregated_element": null, "method": "Periodic cells of alternating semiconductor and contact, each with two interfaces and its own orientation of the contact, which takes the strain. The learned potential PET-MAD chose each cell's endings and arrangement. Our DFT code then relaxed all but the semiconductor's middle in r²SCAN (PAW, 480 eV). A barrier joins r²SCAN's Fermi level to the bulk's HSE06 band edges through the electrostatic potential in that middle, with spin–orbit coupling in the valence edge. It is the named face's, and the interface energy is the mean of that face's and the opposite one's. The interface energy is against the bulk semiconductor and the strained contact, whose strain energy is the learned potential's, at the chemical potentials given, and against the pure element for any added atoms. A relaxation has settled once its forces are under 0.12 eV/Å and the next step promises under 0.03 eV, or once they are under 0.35 eV/Å and two steps have gained under 0.03 eV.", "check_against_measurements": {"summary": "This method failed its comparison with measurements on such contacts. Against 8 published barriers of cleanly laid or reacted contacts on bare 6H-SiC, it was 0.39 eV off (root mean square), and 0.18 eV too high on average. Seven more, on oxygen-covered 3C-SiC, were 0.71 eV too low. Over all 15, the difference between two contacts was 0.51 eV off, which is worse than the 0.41 eV of predicting none, and had the right sign in only 12 of 23 pairs that differ by 0.2 eV or more. Most compounds, and interface energies, are unchecked. The calculated gaps are 0.11 to 0.14 eV under the measured ones in Hara's thesis (Kyoto University). So these values are this method's, and aren't known to be a real contact's.", "properties": {}}, "notes": ["on this polar face the barrier is rough, as the potential's slope in the semiconductor's middle is followed in a straight line to the face", "every interface is clean and at 0 K; the search lets the outer 3 to 4 Å of each crystal mix, which for a reactive metal can take up most or all of the contact, as that may be only 11 Å thick", "the search is short and can miss the lowest arrangement, and the barriers have no image lowering or band bending", "the k-mesh is shifted to leave out the zone's centre, so states at a band's very edge aren't sampled; a negative barrier means that the Fermi level lies in the band, and its size is rough", "VASP supplied the band edges' small steps from the k-mesh to the true extrema, and the spin–orbit shift", "the search could add or remove outer atoms, so the element that meets the contact needn't be the one that usually ends this face"], "electron_barrier_eV": 0.79, "hole_barrier_eV": 2.34, "hse06_band_gap_eV": 3.14, "interface_energy_J_per_m2": 1.3, "values_are": "means over the cells", "cells_without_a_result": 0, "barrier_standard_error_eV": 0.37, "barrier_standard_error_is": "from these cells' scatter", "chemical_potentials_against_the_elements_eV": {"Si": -0.36, "C": -0.36, "Ti": -0.6, "Ge": -0.3}, "cells": [{"contact_face": "(011)", "contact_strains_percent": [5.8, 0.2], "area_angstrom2": 32.8, "formula": "C36Ge16Si36Ti13", "electron_barrier_eV": 1.16, "hole_barrier_eV": 1.97, "interface_energy_J_per_m2": 1.56, "rough_electron_barrier_at_the_opposite_face_eV": 1.04, "k_mesh": [6, 4, 1], "largest_force_eV_per_angstrom": 0.1, "relaxation_settled": true, "thickest_mixed_layer_angstrom": 0.0, "contact_atoms": 29, "contact_atoms_over_3.6_angstrom_from_the_semiconductors": 20, "structure_from_the_learned_potential": {"lattice_angstrom": [[4.614, 2.664, 0.0], [-3.076, 5.327, 0.0], [0.064, 0.259, 37.38]], "species": ["Ti", "Ti", "Ge", "Ge", "Ge", "Ge", "Ti", "Ti", "Ti", "Ti", "Si", "Si", "Si", "Si", "C", "C", "C", "C", "Si", "Si", "Si", "Si", "C", "C", "C", "C", "Si", "Si", "Si", "Si", "C", "C", "C", "C", "Si", "Si", "Si", "Si", "C", "C", "C", "C", "Si", "Si", "Si", "Si", "C", "C", "C", "C", "Si", "Si", "Si", "Si", "C", "C", "C", "C", "Si", "Si", "Si", "Si", "C", "C", "C", "C", "Si", "Si", "Si", "Si", "C", "C", "C", "C", "Si", "Si", "Si", "Si", "C", "C", "C", "C", "Ti", "Ti", "Ti", "Ge", "Ge", "Ge", "Ge", "Ti", "Ti", "Ge", "Ge", "Ge", "Ge", "Ti", "Ti", "Ge", "Ge", "Ge", "Ge"], "cartesian_positions_angstrom": [[-0.233, 5.203, -16.37], [2.731, 3.342, -16.151], [-1.183, 3.077, -14.522], [-2.554, 5.436, -14.52], [1.164, 4.44, -14.327], [-0.334, 6.82, -14.314], [3.162, 3.61, -12.716], [1.572, 6.258, -12.323], [0.016, 3.514, -12.208], [1.502, 0.902, -12.175], [3.071, 5.287, -10.384], [4.566, 2.682, -10.373], [1.582, 2.692, -10.356], [0.005, 5.327, -10.354], [1.543, 6.22, -9.79], [-0.0, 3.543, -9.785], [1.529, 0.893, -9.784], [3.076, 3.559, -9.694], [-1.541, 6.22, -7.879], [1.541, 6.219, -7.879], [0.0, 3.55, -7.878], [3.077, 3.556, -7.828], [-1.537, 4.442, -7.269], [1.531, 4.446, -7.258], [0.001, 7.099, -7.26], [0.005, 1.781, -7.25], [0.001, 7.101, -5.351], [0.004, 1.78, -5.346], [1.534, 4.444, -5.35], [-1.538, 4.441, -5.354], [1.538, 6.217, -4.726], [1.539, 0.888, -4.726], [3.075, 3.552, -4.73], [-0.001, 3.555, -4.726], [1.538, 6.215, -2.832], [1.538, 0.888, -2.832], [3.076, 3.552, -2.832], [0.0, 3.552, -2.832], [3.076, 5.327, -2.209], [0.0, 5.327, -2.209], [0.0, 0.0, -2.209], [1.538, 2.664, -2.209], [3.076, 5.327, -0.315], [0.0, 5.327, -0.315], [0.0, 0.0, -0.315], [1.538, 2.664, -0.315], [1.538, 6.215, 0.315], [1.538, 0.888, 0.315], [3.076, 3.552, 0.315], [0.0, 3.552, 0.315], [1.538, 6.215, 2.203], [1.538, 0.888, 2.203], [3.076, 3.552, 2.203], [0.0, 3.552, 2.203], [0.0, 7.103, 2.826], [0.0, 1.776, 2.826], [1.538, 4.44, 2.826], [-1.538, 4.44, 2.826], [0.002, 7.104, 4.716], [-0.001, 1.776, 4.722], [1.535, 4.437, 4.718], [-1.536, 4.438, 4.723], [1.536, 6.212, 5.352], [1.544, 0.892, 5.352], [3.07, 3.55, 5.35], [0.0, 3.549, 5.366], [3.067, 3.551, 7.232], [1.538, 6.21, 7.231], [1.548, 0.897, 7.233], [-0.002, 3.539, 7.252], [0.009, 0.011, 7.807], [3.066, 5.317, 7.863], [-0.0, 5.318, 7.878], [1.538, 2.661, 7.903], [0.038, 0.028, 9.669], [3.026, 5.307, 9.76], [0.029, 5.281, 9.773], [1.526, 2.694, 9.827], [1.548, 6.288, 10.343], [3.114, 3.514, 10.406], [-1.527, 6.218, 10.449], [-0.065, 3.506, 10.455], [0.175, 7.005, 11.835], [-0.249, 1.7, 12.002], [-1.36, 4.564, 12.06], [1.676, 5.058, 13.075], [1.609, 1.609, 13.757], [1.539, 7.634, 14.032], [-0.369, 3.195, 14.17], [2.657, 3.578, 15.171], [0.093, 5.508, 15.263], [-1.817, 3.22, 16.341], [0.975, 1.232, 16.362], [0.615, 7.149, 17.2], [0.996, 3.735, 17.207], [-0.774, 1.496, 18.248], [-1.12, 4.811, 18.296], [2.028, 1.96, 19.286], [1.721, 5.238, 19.305], [-0.132, 2.999, 20.297], [-2.866, 5.03, 20.226]]}, "structure_relaxed_in_r2scan": {"lattice_angstrom": [[4.614, 2.664, 0.0], [-3.076, 5.327, 0.0], [0.052, 0.266, 37.395]], "species": ["Ti", "Ti", "Ge", "Ge", "Ge", "Ge", "Ti", "Ti", "Ti", "Ti", "Si", "Si", "Si", "Si", "C", "C", "C", "C", "Si", "Si", "Si", "Si", "C", "C", "C", "C", "Si", "Si", "Si", "Si", "C", "C", "C", "C", "Si", "Si", "Si", "Si", "C", "C", "C", "C", "Si", "Si", "Si", "Si", "C", "C", "C", "C", "Si", "Si", "Si", "Si", "C", "C", "C", "C", "Si", "Si", "Si", "Si", "C", "C", "C", "C", "Si", "Si", "Si", "Si", "C", "C", "C", "C", "Si", "Si", "Si", "Si", "C", "C", "C", "C", "Ti", "Ti", "Ti", "Ge", "Ge", "Ge", "Ge", "Ti", "Ti", "Ge", "Ge", "Ge", "Ge", "Ti", "Ti", "Ge", "Ge", "Ge", "Ge"], "cartesian_positions_angstrom": [[-0.158, 5.233, -16.399], [2.769, 3.34, -16.15], [-1.18, 3.049, -14.562], [-2.573, 5.412, -14.528], [1.177, 4.486, -14.344], [-0.347, 6.811, -14.327], [3.141, 3.603, -12.783], [1.55, 6.245, -12.281], [0.031, 3.481, -12.226], [1.48, 0.926, -12.182], [3.075, 5.264, -10.411], [4.548, 2.69, -10.393], [1.594, 2.701, -10.369], [-0.008, 5.32, -10.382], [1.539, 6.214, -9.795], [-0.0, 3.537, -9.787], [1.523, 0.895, -9.786], [3.074, 3.556, -9.664], [-1.543, 6.217, -7.888], [1.538, 6.214, -7.89], [-0.002, 3.547, -7.887], [3.075, 3.553, -7.821], [-1.541, 4.438, -7.267], [1.526, 4.444, -7.248], [-0.002, 7.092, -7.25], [0.005, 1.779, -7.241], [-0.002, 7.096, -5.352], [0.003, 1.778, -5.349], [1.53, 4.442, -5.351], [-1.54, 4.438, -5.36], [1.539, 6.216, -4.722], [1.537, 0.885, -4.722], [3.074, 3.551, -4.727], [-0.003, 3.553, -4.722], [1.538, 6.215, -2.832], [1.538, 0.888, -2.832], [3.076, 3.552, -2.832], [0.0, 3.552, -2.832], [3.076, 5.327, -2.209], [0.0, 5.327, -2.209], [0.0, 0.0, -2.209], [1.538, 2.664, -2.209], [3.076, 5.327, -0.315], [0.0, 5.327, -0.315], [0.0, 0.0, -0.315], [1.538, 2.664, -0.315], [1.538, 6.215, 0.315], [1.538, 0.888, 0.315], [3.076, 3.552, 0.315], [0.0, 3.552, 0.315], [1.538, 6.215, 2.203], [1.538, 0.888, 2.203], [3.076, 3.552, 2.203], [0.0, 3.552, 2.203], [0.0, 7.103, 2.826], [0.0, 1.776, 2.826], [1.538, 4.44, 2.826], [-1.538, 4.44, 2.826], [-0.002, 7.104, 4.717], [-0.004, 1.775, 4.724], [1.532, 4.438, 4.719], [-1.54, 4.44, 4.725], [1.533, 6.214, 5.352], [1.541, 0.893, 5.353], [3.067, 3.551, 5.35], [-0.003, 3.55, 5.361], [3.059, 3.552, 7.238], [1.53, 6.214, 7.239], [1.538, 0.898, 7.24], [-0.008, 3.542, 7.254], [0.0, 0.015, 7.816], [3.061, 5.32, 7.863], [-0.008, 5.32, 7.877], [1.529, 2.665, 7.902], [0.009, 0.025, 9.684], [3.019, 5.308, 9.76], [0.012, 5.29, 9.778], [1.511, 2.684, 9.83], [1.528, 6.283, 10.331], [3.092, 3.514, 10.4], [-1.548, 6.212, 10.43], [-0.075, 3.506, 10.454], [0.174, 6.978, 11.876], [-0.309, 1.722, 12.033], [-1.384, 4.579, 12.014], [1.746, 4.99, 13.09], [1.598, 1.58, 13.785], [1.587, 7.543, 14.037], [-0.367, 3.215, 14.166], [2.757, 3.556, 15.201], [0.172, 5.531, 15.246], [-1.775, 3.243, 16.308], [1.039, 1.217, 16.356], [0.671, 7.121, 17.257], [1.053, 3.733, 17.197], [-0.737, 1.528, 18.225], [-1.08, 4.821, 18.294], [2.042, 1.993, 19.269], [1.758, 5.27, 19.278], [-0.116, 3.038, 20.302], [-2.855, 5.064, 20.207]]}}, {"contact_face": "(010)", "contact_strains_percent": [5.8, 5.5], "area_angstrom2": 24.6, "formula": "C27Ge14Si27Ti10", "electron_barrier_eV": 0.42, "hole_barrier_eV": 2.72, "interface_energy_J_per_m2": 1.05, "rough_electron_barrier_at_the_opposite_face_eV": 1.09, "k_mesh": [6, 6, 1], "largest_force_eV_per_angstrom": 0.091, "relaxation_settled": true, "thickest_mixed_layer_angstrom": 0.0, "contact_atoms": 24, "contact_atoms_over_3.6_angstrom_from_the_semiconductors": 16, "structure_from_the_learned_potential": {"lattice_angstrom": [[4.614, 2.664, 0.0], [-4.614, 2.664, 0.0], [2.977, 0.766, 39.184]], "species": ["Ge", "Ti", "Ge", "Ge", "Ti", "Si", "Si", "Si", "C", "C", "C", "Si", "Si", "Si", "C", "C", "C", "Si", "Si", "Si", "C", "C", "C", "Si", "Si", "Si", "C", "C", "C", "Si", "Si", "Si", "C", "C", "C", "Si", "Si", "Si", "C", "C", "C", "Si", "Si", "Si", "C", "C", "C", "Si", "Si", "Si", "C", "C", "C", "Si", "Si", "Si", "C", "C", "C", "Ti", "Ti", "Ti", "Ge", "Ge", "Ti", "Ge", "Ge", "Ti", "Ge", "Ge", "Ti", "Ge", "Ge", "Ti", "Ge", "Ge", "Ti", "Ge"], "cartesian_positions_angstrom": [[0.063, 3.648, -14.849], [2.27, 2.296, -13.797], [-2.297, 2.305, -12.89], [-0.033, 0.89, -12.728], [0.02, 3.582, -12.202], [1.602, 2.628, -10.454], [-1.592, 2.631, -10.38], [0.002, 0.057, -10.328], [0.002, 3.545, -9.84], [1.547, 0.901, -9.729], [3.063, 3.549, -9.728], [0.004, 3.549, -7.907], [-3.07, 3.559, -7.853], [3.071, 3.554, -7.853], [-0.001, 1.785, -7.256], [1.529, 4.44, -7.254], [-1.527, 4.438, -7.254], [0.0, 1.783, -5.352], [1.533, 4.44, -5.351], [-1.532, 4.44, -5.352], [1.538, 0.89, -4.727], [-1.538, 0.89, -4.727], [0.0, 3.554, -4.718], [1.538, 0.888, -2.832], [-1.538, 0.888, -2.832], [0.0, 3.552, -2.832], [-1.538, 2.664, -2.209], [0.0, 0.0, -2.209], [1.538, 2.664, -2.209], [-1.538, 2.664, -0.315], [0.0, 0.0, -0.315], [1.538, 2.664, -0.315], [1.538, 0.888, 0.315], [-1.538, 0.888, 0.315], [0.0, 3.552, 0.315], [1.538, 0.888, 2.203], [-1.538, 0.888, 2.203], [0.0, 3.552, 2.203], [0.0, 1.776, 2.826], [1.538, 4.44, 2.826], [-1.538, 4.44, 2.826], [0.0, 1.775, 4.715], [1.538, 4.439, 4.715], [-1.538, 4.439, 4.715], [1.538, 0.887, 5.356], [-1.538, 0.887, 5.356], [-0.0, 3.551, 5.356], [-1.538, 0.887, 7.228], [-0.001, 3.549, 7.229], [1.537, 0.885, 7.228], [-0.0, -0.002, 7.86], [1.537, 2.662, 7.863], [-1.538, 2.661, 7.863], [4.586, 2.651, 9.736], [1.572, 2.649, 9.738], [-1.538, 2.688, 9.742], [-3.066, 3.55, 10.412], [-0.012, 3.557, 10.415], [-1.534, 0.885, 10.418], [0.047, 1.791, 11.824], [1.484, 4.43, 11.837], [3.077, 1.804, 12.262], [-1.532, 1.897, 13.717], [0.724, 0.448, 13.934], [0.775, 3.132, 14.554], [3.055, 1.781, 15.236], [-1.605, 1.682, 16.188], [0.725, 0.39, 16.717], [0.703, 3.051, 17.386], [3.025, 1.731, 18.182], [-1.579, 1.735, 18.877], [0.73, 0.4, 19.541], [0.734, 3.066, 20.323], [3.033, 1.722, 20.932], [-1.559, 1.72, 21.645], [0.754, 0.394, 22.474], [0.74, 3.05, 23.133], [3.084, 1.764, 23.704]]}, "structure_relaxed_in_r2scan": {"lattice_angstrom": [[4.614, 2.664, 0.0], [-4.614, 2.664, 0.0], [2.995, 0.792, 39.3]], "species": ["Ge", "Ti", "Ge", "Ge", "Ti", "Si", "Si", "Si", "C", "C", "C", "Si", "Si", "Si", "C", "C", "C", "Si", "Si", "Si", "C", "C", "C", "Si", "Si", "Si", "C", "C", "C", "Si", "Si", "Si", "C", "C", "C", "Si", "Si", "Si", "C", "C", "C", "Si", "Si", "Si", "C", "C", "C", "Si", "Si", "Si", "C", "C", "C", "Si", "Si", "Si", "C", "C", "C", "Ti", "Ti", "Ti", "Ge", "Ge", "Ti", "Ge", "Ge", "Ti", "Ge", "Ge", "Ti", "Ge", "Ge", "Ti", "Ge", "Ge", "Ti", "Ge"], "cartesian_positions_angstrom": [[0.039, 3.63, -14.872], [2.272, 2.283, -13.776], [-2.3, 2.288, -12.925], [-0.028, 0.873, -12.75], [0.006, 3.564, -12.218], [1.609, 2.623, -10.458], [-1.598, 2.623, -10.384], [0.004, 0.072, -10.342], [0.001, 3.551, -9.844], [1.548, 0.897, -9.717], [3.066, 3.548, -9.715], [0.004, 3.549, -7.91], [-3.071, 3.557, -7.851], [3.071, 3.551, -7.85], [0.0, 1.784, -7.248], [1.53, 4.438, -7.247], [-1.526, 4.435, -7.245], [-0.0, 1.783, -5.353], [1.532, 4.438, -5.353], [-1.531, 4.438, -5.352], [1.538, 0.889, -4.723], [-1.538, 0.889, -4.723], [0.0, 3.552, -4.713], [1.538, 0.888, -2.832], [-1.538, 0.888, -2.832], [0.0, 3.552, -2.832], [-1.538, 2.664, -2.209], [0.0, 0.0, -2.209], [1.538, 2.664, -2.209], [-1.538, 2.664, -0.315], [0.0, 0.0, -0.315], [1.538, 2.664, -0.315], [1.538, 0.888, 0.315], [-1.538, 0.888, 0.315], [0.0, 3.552, 0.315], [1.538, 0.888, 2.203], [-1.538, 0.888, 2.203], [0.0, 3.552, 2.203], [0.0, 1.776, 2.826], [1.538, 4.44, 2.826], [-1.538, 4.44, 2.826], [0.002, 1.775, 4.717], [1.54, 4.438, 4.717], [-1.536, 4.438, 4.717], [1.54, 0.887, 5.354], [-1.536, 0.886, 5.353], [0.002, 3.55, 5.354], [-1.535, 0.885, 7.236], [0.003, 3.548, 7.238], [1.541, 0.885, 7.237], [0.005, -0.002, 7.861], [1.54, 2.661, 7.863], [-1.535, 2.658, 7.862], [4.591, 2.648, 9.745], [1.57, 2.65, 9.75], [-1.537, 2.68, 9.747], [-3.058, 3.55, 10.397], [-0.01, 3.553, 10.392], [-1.531, 0.881, 10.397], [0.057, 1.776, 11.795], [1.48, 4.427, 11.819], [3.095, 1.815, 12.168], [-1.522, 1.948, 13.676], [0.679, 0.433, 13.907], [0.8, 3.122, 14.528], [3.062, 1.762, 15.23], [-1.634, 1.697, 16.165], [0.699, 0.393, 16.682], [0.7, 3.048, 17.399], [3.032, 1.739, 18.206], [-1.572, 1.733, 18.877], [0.732, 0.384, 19.552], [0.732, 3.053, 20.308], [3.05, 1.74, 20.98], [-1.572, 1.739, 21.681], [0.728, 0.402, 22.498], [0.726, 3.056, 23.099], [3.051, 1.756, 23.781]]}}], "notes_on_the_results": {"notes": ["the chemical potentials given are in the middle of the range that the two crystals allow; the search could add or remove atoms at those, as if from a reservoir, and the interface energy includes what that gained; had the two crystals been their only source, with pure elements left over, the same cells would give about 2.0 J/m², or less if those elements reacted in turn"]}, "run_times": ["structure search with the learned potential PET-MAD, 4 runs (78 to 177 atoms): 257 to 919 s each on 16 vCPUs (AMD EPYC, Intel Xeon).", "r²SCAN relaxation in our DFT code, 2 runs (78 to 101 atoms): 80 to 99 s each on 16 vCPUs (AMD EPYC).", "r²SCAN single point in our DFT code (101 atoms): 163 s on 16 vCPUs (AMD EPYC).", "r²SCAN single point in our DFT code (78 atoms): 52 s on 16 vCPUs (AMD EPYC)."]}